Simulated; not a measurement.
{"formula": "La3AuGe", "space_group": "P-1", "property": "Bader charges", "method": {"name": "r²SCAN, with Bader's analysis of the density", "program": "our DFT code", "known_error": "In our tests on over 100 crystals, our DFT code's and VASP's mean charges of an element differed by 0.01 e in the median, and by about 0.3 e at most, in perchlorates, where our DFT code's match a calculation with all the electrons."}, "notes": ["Sites are numbered by element in the order of the structure's list, and are given only where an element's atoms differ by 0.05 e or more.", "A Bader charge is not an oxidation state: in a salt it's usually smaller, and in an alloy it also counts how the atoms share the space.", "Our own script averages the atoms' charges, and gives any maximum of the density on a bond between two like atoms of a non-metal or metalloid to those atoms.", "Electrons between the atoms, as in an electride, count as an atom's unless the density has a maximum there.", "The values leave out spin–orbit coupling.", "The remaining notes are on the crystal's structure and ground state.", "r²SCAN can give a metal moments that are too large, or that the real one lacks, and can choose the wrong order."], "structure": {"cell": {"a": 6.221, "b": 6.269, "c": 8.195, "alpha": 82.64, "beta": 76.39, "gamma": 75.94}, "sites": [["La", "2i", 0.0595, 0.2143, 0.0785], ["La", "2i", 0.2083, 0.1919, 0.5307], ["La", "2i", 0.4173, 0.6625, 0.1914], ["Au", "2i", 0.2751, 0.6651, 0.5809], ["Ge", "2i", 0.4346, 0.8777, 0.8164]], "relaxed_in": "r²SCAN", "starting_structure": "a calculated one from the Alexandria database"}, "values": {"mean_charges_e": {"La": 1.08, "Au": -1.56, "Ge": -1.68}, "charges_of_unlike_sites_e": {"La1": 0.75, "La2": 1.39, "La3": 1.1}, "mean_basin_volumes_Å3": {"La": 28.5, "Au": 32.9, "Ge": 31.8}}, "ground_state": {"method": "r²SCAN", "program": "our DFT code", "energy_above_hull_meV_per_atom": 84, "magnetic_order": "ferrimagnetic", "kind_of_order_is_decided_in_this_method": false}, "run_times": {"this_property": ["Our DFT code, r²SCAN single point with Bader charges (10 atoms, 320 k-points, spin-polarised): 53 min on 16 vCPUs (AMD EPYC)."]}}